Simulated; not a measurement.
{"formula": "CaInPuBr6", "space_group": "P-31c", "property": "relaxed structure and formation energy", "method": {"name": "r²SCAN+rVV10", "program": "dft", "known_error": "On compounds of Pa to Cm in our tests, with or without rVV10, it missed over 50 measured formation enthalpies by 0.07 to 0.08 eV per atom and 147 volumes by 2.2% on average."}, "notes": ["A learned potential took the relaxation's first steps, and DFT finished it. No distortion of lower symmetry was looked for, except any that an order of spins or orbitals brings, so the crystal may be unstable against one.", "The values with spin–orbit coupling rest on a further run, with no atom moved and the spins started along c. All the others leave it out. With Pa to Cm we haven't tested the coupling's effect on the formation energy against measurement, and it can differ much between functionals and between programs.", "The hull is built from a list of measured and predicted phases of these elements, in the same method. Most of those were relaxed by a learned potential and then loosely by DFT, which in a few left the potential's cell as it was.", "In our tests the cohesive energies of Th to Cm missed by up to 1 eV per atom.", "The density takes Pu's mass number as 244.", "Our list of phases has no other structure of this formula, so none was compared.", "A partly filled 5f shell has several states in r²SCAN, and a calculation can end in one that is up to 0.1 eV per atom above the lowest, with another gap and another ranking of the magnetic orders.", "The moments on plutonium are the spins alone, without the orbital moment, which opposes the spin and is usually as large or larger. The real moments on plutonium, and their order, may be quite different, or they may vanish. With five 5f electrons plutonium's real moment is about 1 μB at most, and with six it is zero, so a larger spin here doesn't mean a larger real moment.", "Plutonium has no stable isotope, so this crystal is radioactive.", "With spin–orbit coupling a gap in r²SCAN+rVV10 is usually too narrow, so it needn't be nearer the real one than the gap without.", "r²SCAN+rVV10 can choose the wrong magnetic order, or give one to a crystal that really has none."], "caution": "Some of these results are doubtful; see the notes after them.", "values": {"formation_energy_eV_per_atom": -1.756, "energy_above_hull_meV_per_atom": 37, "cohesive_energy_eV_per_atom": 3.7, "band_gap_eV": 1.06, "gap_is_direct": false, "least_direct_gap_eV": 1.08, "density_g_per_cm3": 4.48, "volume_Å3_per_atom": 36.16, "magnetic_order": "ferromagnetic", "kind_of_order_is_decided_in_this_method": false, "net_moment_μB_per_formula_unit": 5.0, "formation_energy_with_spin_orbit_eV_per_atom": -1.739, "band_gap_with_spin_orbit_eV": 0.9, "dimensions_of_bonding": 3, "is_polar": false, "nearest_neighbours_Å": {"Ca–Br": 2.88, "Pu–Br": 2.88, "In–Br": 3.24}, "neighbours": {"Ca": "6 Br at 2.88 Å [CaBr₆ octahedron, angles 83 to 95°]", "In": "6 Br at 3.24 Å [InBr₆ octahedron, angles 86 to 94°]", "Pu": "6 Br at 2.88 Å [PuBr₆ octahedron, angles 83 to 95°]", "Br": "1 Pu at 2.88 Å, 1 Ca at 2.88 Å and 1 In at 3.24 Å"}, "lowest_mixture_of_other_formulas": [{"formula": "CaInBr3", "space_group": "Cmcm", "share_of_atoms": 0.556, "formation_energy_eV_per_atom": -1.678, "structure_is_from": "the Materials Project"}, {"formula": "PuBr3", "space_group": "C2/m", "share_of_atoms": 0.444, "formation_energy_eV_per_atom": -1.936, "structure_is_from": "the Materials Project"}], "energy_above_that_mixture_meV_per_atom": 37}, "structure": {"cell": {"a": 7.464, "c": 13.49}, "sites": [["Ca", "2c", "1/3", "2/3", 0.25], ["In", "2b", 0, 0, 0], ["Pu", "2d", "2/3", "1/3", 0.25], ["Br", "12i", 0.0006, 0.367, 0.629]], "relaxed_in": "r²SCAN+rVV10", "before_relaxation": {"source": "a calculated one from the Alexandria database", "space_group": "P-31c", "cell": {"a": 7.553, "c": 14.13}, "sites": [["Ca", "2c", "1/3", "2/3", 0.25], ["In", "2b", 0, 0, 0], ["Pu", "2d", "2/3", "1/3", 0.25], ["Br", "12i", 0.0028, 0.3657, 0.6353]]}}, "notes_on_the_results": {"notes": ["Through its 6 Br, Ca shares edges with 3 Pu, and corners with 6 In. Through its 6 Br, In shares corners with 6 Ca and 6 Pu. Through its 6 Br, Pu shares edges with 3 Ca, and corners with 6 In.", "The formation energy is relative to fcc Ca, fcc In, distorted δ-Pu (not its usual form, antiferromagnetic in r²SCAN+rVV10, unlike the real metal) and solid Br₂.", "The magnetic order is undecided, since the lowest states are too close to rank with confidence.", "A distortion to a lower symmetry strains the crystal by up to 0.4% and shifts atoms by up to 0.02 Å, which is averaged out in the structure that is given.", "The band gap is indirect, from Γ to M. Both edges of the gap belong to the majority spin. The least direct gap within one spin lies at M. r²SCAN puts the filled 5f levels of plutonium too high and the empty ones too low, so the real gap may be much wider than r²SCAN's, as it was by 1.5 to 2 eV in our tests of three dioxides."]}, "run_times": {"relaxation_and_ground_state": ["The learned potential PET-OMat, first guess at the structure, which DFT may not use (18 atoms): 9 s on 4 vCPUs (Intel Xeon).", "r²SCAN+rVV10 single point (18 atoms, 18 k-points, spin-polarised): 1.9 min on 4 vCPUs (Intel Xeon).", "r²SCAN+rVV10 single point, 19 runs (spin-polarised): from 29 s (18 atoms, 48 k-points, light settings) to 13 min (36 atoms, 32 k-points) on 16 vCPUs (Intel Xeon), summing to 43 min.", "r²SCAN+rVV10 relaxation, 4 runs (spin-polarised): from 2.8 min (18 atoms, 196 k-points, 2 steps) to 9.3 min (18 atoms, 75 k-points, 9 steps) on 16 vCPUs, summing to 27 min.", "r²SCAN+rVV10 relaxation (36 atoms, 9 k-points, spin-polarised, 9 steps): 20 min on 32 vCPUs (Intel Xeon).", "r²SCAN+rVV10 relaxation, with its SCF unconverged (36 atoms, 9 k-points, spin-polarised): 6.7 min on 16 vCPUs (Intel Xeon).", "r²SCAN+rVV10 single point with band energies, 3 runs (18 atoms, spin-polarised): from 1.8 min (12 k-points, bands at 11 k-points) to 2.9 min (60 k-points, bands at 44 k-points) on 16 vCPUs (Intel Xeon), summing to 7.0 min.", "r²SCAN+rVV10+SOC single point with band energies, 2 runs (18 atoms, 12 k-points): 9.4 min (bands at 11 k-points) and 59 min (with a search for the band edges over many further k-points) on 16 vCPUs (Intel Xeon).", "Together these used 51 vCPU-hours."]}}